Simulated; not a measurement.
{"formula": "SrCuRuO5", "space_group": "C2/c", "property": "magnetocrystalline anisotropy and orbital moments", "method": {"name": "r²SCAN with spin–orbit coupling, by second variation with a local stand-in for r²SCAN's exchange–correlation kernel in the spins' response", "program": "dft", "known_error": "On 20 ferromagnetic metals in our tests, given their measured structures and orders, it had the measured easy direction for 15 and the anisotropy constant within a factor of two for 10, but another order can reverse its sign."}, "notes": ["These values belong to the calculated collinear order, which may well not be the real one, and another order would have others.", "The finest k-mesh has 1,536 points, with 116 empty bands and a smearing of 0.1 eV.", "An element's sites are numbered as they come in the structure.", "The remaining notes are on the crystal's structure and ground state.", "r²SCAN+U can choose the wrong magnetic order, or give one to a crystal that really has none."], "caution": "The crystal's structure or ground state is in some doubt; see the notes after the results.", "structure": {"cell": {"a": 6.224, "b": 9.388, "c": 7.244, "beta": 108.33}, "sites": [["Sr", "4e", 0, 0.3342, 0.25], ["Cu", "4e", 0, 0.6817, 0.25], ["Ru", "4a", 0, 0, 0], ["O", "4e", 0, 0.0652, 0.25], ["O", "8f", 0.0794, 0.1908, 0.5847], ["O", "8f", 0.1897, 0.4514, 0.9405]], "relaxed_in": "r²SCAN+U (U = 3 eV on Cu)", "starting_structure": "a calculated one from the Alexandria database"}, "values": {"anisotropy_constant_MJ_per_m3": null}, "ground_state": {"method": "r²SCAN+U", "program": "dft", "energy_above_hull_meV_per_atom": 95, "magnetic_order": "ferrimagnetic"}, "notes_on_the_results": {"notes": ["None of the figures below is given as a value, since it is an oxide or a halide that comes out as a metal, which is often false and then spoils the anisotropy.", "Spin–orbit coupling is added to the collinear state by second variation. In r²SCAN the spin moments within atomic spheres are Cu −0.50, Ru 0.98, O1 0.09, O3 0.04 μB. This calculation leaves out the U, so its moments and gap differ from the ground state's. The net spin moment gives μ₀M = 0.12 T. The magnetic atoms are taken to be those of Cu and Ru.", "The easiest direction comes out as [−0.05 0 1]. Spins along [1 0 0.30] cost 0.181 meV per magnetic atom more, and along b, the hardest, 0.195. The barrier between the first two is K = 0.58 MJ/m³, to within about 0.05 from the k-points and their smearing.", "Orbital moments within atomic spheres, in second variation, with the spins along [−0.05 0 1] and then along [1 0 0.30], and positive where parallel to the atom's spin: Cu 0.040 and 0.068; Ru −0.038 and −0.040; O1 −0.009 and 0.006; O2 −0.003 and −0.006; O3 0.004 and −0.010 μB.", "In the calculated order, spins are opposed in all of the Cu–Ru pairs at 3.49 Å and in all at 3.51 Å. The real crystal's pattern can be another.", "The remaining notes are on the crystal's structure and ground state.", "The crystal comes out as a metal with its U, which suits insulators: a U favours moments, and an order of charges or orbitals that would open a gap can be missed.", "The ground state leaves out spin–orbit coupling, which is strong on Ru, and can change or remove the moments, and with them the order and any gap."]}, "run_times": {"this_property": ["r²SCAN single point with force-theorem magnetic anisotropy, 2 runs (16 atoms, 192 k-points, spin-polarised): 59 s and 14 min (1,536-point k-mesh for the non-self-consistent bands) on 16 vCPUs (AMD EPYC).", "pymatgen, Ewald sums of magnetic dipoles: 1 s on 4 vCPUs (AMD EPYC).", "Together these used 4.0 vCPU-hours."]}}